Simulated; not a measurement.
{"material": "amorphous Ta₅₆Ti₄₄ oxide", "family": "amorphous high-κ oxides", "design": {"base": "Ta", "second": "Ti", "second_percent": 44, "third": null, "third_percent": 0, "fourth": null, "fourth_percent": 0, "nitrogen": 0}, "nominal_atomic_percent": {"O": 69.51, "Ta": 17.07, "Ti": 13.41}, "method": "One cell of this glass, which learned potentials quenched from the melt and DFT then relaxed. One cell's values scatter about the glass's. Springs kept the hot anions from pairing. So fast a quench leaves more disorder than a real glass has, and the composition may really crystallise or unmix. VASP then calculated the cells in r²SCAN+rVV10 at one k-point, without spin. A cell counts as relaxed if no force is over 0.15 eV/Å. A learned potential proposes how the ions follow a strain or a field, and directions in which it slides are pinned. That can leave one cell's modulus a fifth too high. The moduli are Voigt's averages, an upper bound. Neighbours are counted within 1.32 times the cation's usual distance to its three nearest anions, and their means are over the cations. The mean bond length averages each kind of bond's median. The formation energy is from the elements' crystals and molecules, whose runs had their own cutoff and k-meshes, with no correction. The electrons' responses are plain r²SCAN's. The spectrum is of independent electrons on a finer mesh, with the empty bands raised by HSE06's shift. Tauc's line is fitted where α is 30,000 to 200,000 per cm, and no gap is given where it ends well below the cells' lowest transitions. The index is at 633 nm, from ε∞ in a finite field, with that spectrum's dispersion.", "check_against_measurements": {"summary": "Against measurements on dense films and bulk glasses of oxides and oxynitrides, this method's mean error, and its root-mean-square error in a change, were: density 1% low and 5% (45 cases); Young's modulus 18% low and 21% (29 cases); index 1% high and 3% (34 cases); dielectric constant κ 3% low and 37% (76 cases); Tauc gap 13% low and 23% (31 cases, and 1 with no value). Over amorphous materials of all sorts, they were 1% high and 2% for 50 bond lengths, and 1% high and 13% for 53 coordination numbers. No formation energy or thermal conductivity was compared.", "properties": {"density": {"bar": "met", "least_change_taken_as_resolved": "12%"}, "Young's modulus": {"bar": "missed, with an error in a change of 21% (23% among films), against a bar of 11% and 64% for predicting no change", "least_change_taken_as_resolved": "26%"}, "refractive index": {"bar": "missed, with an error in a change of 4.1% among films, against a bar of 3.5% and 19% for predicting no change", "least_change_taken_as_resolved": "7%"}, "dielectric constant κ": {"bar": "missed, with an error in a change of 37% (45% among films), against a bar of 15% and 90% for predicting no change", "least_change_taken_as_resolved": "57%"}, "Tauc gap": {"bar": "missed, with an error in a change of 23%, against a bar of 9% and 39% for predicting no change", "least_change_taken_as_resolved": "26%"}, "mean bond length": {"bar": "missed, with an error in a change of 2.7% among films, against a bar of 2% and 22% for predicting no change", "least_change_taken_as_resolved": "4%"}, "mean coordination number": {"bar": "missed, with an error in a change of 13% (15% among films), against a bar of 10% and 69% for predicting no change", "least_change_taken_as_resolved": "17%"}}}, "atoms_in_the_cell": {"O": 68, "Ta": 16, "Ti": 14}, "density_g_per_cm3": 5.936, "youngs_modulus_gpa": 89.04, "mean_coordination": 5.433, "mean_bond_length_angstrom": 1.932, "formation_energy_ev_per_atom": -3.144, "static_dielectric_constant": 20.398, "refractive_index": 2.181, "tauc_gap_ev": 4.483, "bulk_modulus_gpa": 59.084, "shear_modulus_gpa": 35.649, "electronic_dielectric_constant": 4.531, "hse06_gap_between_levels_at_gamma_ev": 4.592, "failures": [], "structure_from_the_learned_potential": {"cubic_cell_side_angstrom": 10.952, "positions_angstrom": {"O": [[7.21, 9.571, 0.055], [5.067, 6.087, 10.919], [10.629, 1.461, 4.46], [10.305, 2.533, 6.849], [4.008, 4.528, 6.301], [6.022, 3.685, 8.178], [4.908, 8.406, 1.196], [4.29, 3.543, 1.429], [9.801, 5.73, 9.976], [8.204, 1.895, 4.521], [0.855, 6.702, 3.569], [10.094, 8.336, 2.176], [4.223, 0.922, 5.687], [1.56, 5.166, 6.295], [4.069, 2.301, 10.186], [7.463, 7.048, 1.197], [5.188, 6.006, 2.672], [9.971, 8.242, 8.545], [1.93, 7.869, 6.758], [5.329, 6.545, 7.05], [2.79, 8.09, 2.537], [1.377, 9.752, 1.429], [5.241, 0.73, 8.477], [2.507, 10.498, 7.678], [3.597, 10.794, 10.666], [1.474, 0.969, 9.786], [8.051, 1.197, 1.896], [5.645, 3.07, 5.501], [3.693, 6.801, 4.876], [9.128, 6.178, 3.436], [0.73, 9.454, 4.489], [4.621, 1.834, 3.139], [7.562, 7.633, 4.431], [9.524, 5.518, 7.329], [5.916, 1.181, 0.493], [2.421, 0.434, 3.804], [7.968, 7.46, 7.013], [10.209, 4.853, 5.088], [9.558, 3.631, 2.685], [5.89, 9.417, 6.566], [9.736, 0.275, 10.865], [6.188, 0.274, 4.258], [10.873, 5.529, 1.314], [8.358, 10.188, 5.609], [6.513, 3.825, 10.882], [2.041, 2.61, 5.133], [0.59, 4.305, 8.67], [2.124, 5.136, 10.81], [2.955, 2.324, 7.813], [6.631, 3.623, 2.762], [7.717, 9.727, 8.249], [7.815, 9.499, 2.815], [5.239, 8.979, 3.862], [2.713, 7.971, 10.599], [7.838, 1.316, 6.999], [5.255, 8.423, 9.27], [2.167, 1.691, 1.436], [1.28, 3.762, 3.078], [10.008, 7.818, 5.783], [7.593, 1.463, 9.634], [7.371, 5.1, 5.778], [3.266, 9.567, 5.227], [7.303, 7.046, 9.382], [3.221, 6.114, 8.47], [10.851, 1.156, 2.147], [4.08, 10.687, 2.12], [10.816, 2.907, 0.026], [10.516, 10.574, 6.811]], "Ta": [[1.348, 1.815, 3.356], [4.11, 1.548, 1.192], [0.302, 4.675, 10.583], [10.884, 5.074, 3.126], [3.164, 9.33, 0.892], [5.967, 2.518, 9.723], [0.84, 8.512, 2.938], [3.164, 0.732, 8.917], [8.798, 6.341, 5.397], [3.027, 6.311, 6.583], [6.235, 7.873, 10.884], [3.58, 2.598, 6.097], [9.428, 1.011, 6.016], [6.324, 2.262, 3.974], [7.855, 0.363, 0.21], [10.93, 4.305, 6.911]], "Ti": [[9.327, 1.951, 2.971], [8.404, 7.729, 2.584], [9.345, 9.028, 6.99], [6.252, 8.027, 7.761], [8.995, 6.758, 8.74], [5.867, 4.741, 6.702], [6.663, 10.902, 7.462], [7.025, 9.497, 4.394], [3.367, 6.316, 10.218], [4.244, 10.743, 4.102], [5.632, 4.651, 1.458], [1.807, 9.548, 6.144], [4.366, 7.437, 3.331], [0.371, 1.173, 0.259]]}}, "structure_relaxed_by_dft": {"cubic_cell_side_angstrom": 10.919, "positions_angstrom": {"O": [[7.137, 9.525, 0.02], [5.033, 6.06, 10.888], [10.59, 1.438, 4.483], [10.258, 2.504, 6.876], [3.997, 4.54, 6.219], [5.999, 3.67, 8.154], [4.875, 8.368, 1.187], [4.265, 3.545, 1.451], [9.707, 5.602, 9.935], [8.205, 1.955, 4.568], [0.861, 6.731, 3.555], [10.064, 8.331, 2.141], [4.208, 0.927, 5.697], [1.565, 5.232, 6.266], [4.057, 2.308, 10.177], [7.451, 7.013, 1.157], [5.198, 6.016, 2.663], [9.919, 8.161, 8.526], [1.961, 7.905, 6.779], [5.306, 6.525, 6.998], [2.764, 8.122, 2.527], [1.358, 9.786, 1.389], [5.235, 0.757, 8.476], [2.526, 10.534, 7.611], [3.606, 10.752, 10.606], [1.453, 0.945, 9.772], [7.944, 1.236, 1.987], [5.625, 3.043, 5.493], [3.683, 6.832, 4.831], [9.12, 6.147, 3.394], [0.707, 9.482, 4.485], [4.623, 1.825, 3.139], [7.575, 7.621, 4.381], [9.51, 5.473, 7.276], [5.879, 1.154, 0.511], [2.43, 0.503, 3.838], [7.948, 7.409, 6.959], [10.205, 4.816, 5.046], [9.58, 3.615, 2.656], [5.848, 9.379, 6.485], [9.674, 0.214, 0.032], [6.195, 0.287, 4.274], [10.882, 5.53, 1.273], [8.386, 10.132, 5.55], [6.494, 3.814, 10.865], [1.941, 2.632, 5.211], [0.61, 4.286, 8.63], [2.113, 5.023, 10.775], [2.98, 2.392, 7.818], [6.622, 3.656, 2.767], [7.635, 9.661, 8.181], [7.782, 9.49, 2.736], [5.26, 8.97, 3.814], [2.672, 7.895, 10.577], [7.784, 1.278, 6.997], [5.22, 8.401, 9.208], [2.144, 1.683, 1.457], [1.342, 3.787, 3.073], [10.015, 7.762, 5.764], [7.618, 1.463, 9.688], [7.339, 5.076, 5.714], [3.265, 9.526, 5.161], [7.249, 6.99, 9.319], [3.23, 6.057, 8.442], [10.813, 1.118, 2.201], [4.039, 10.653, 2.12], [10.767, 2.816, 0.059], [10.494, 10.52, 6.831]], "Ta": [[1.326, 1.857, 3.38], [4.077, 1.554, 1.204], [0.278, 4.577, 10.538], [10.884, 5.095, 3.088], [3.15, 9.293, 0.859], [5.972, 2.496, 9.694], [0.834, 8.547, 2.926], [3.144, 0.78, 8.905], [8.788, 6.298, 5.361], [3.056, 6.339, 6.555], [6.191, 7.814, 10.817], [3.556, 2.613, 6.077], [9.409, 0.997, 6.033], [6.34, 2.264, 3.958], [7.784, 0.339, 0.297], [0.018, 4.274, 6.858]], "Ti": [[9.293, 1.951, 2.993], [8.387, 7.705, 2.539], [9.33, 8.967, 6.961], [6.239, 8.02, 7.708], [8.954, 6.675, 8.706], [5.851, 4.717, 6.665], [6.579, 10.865, 7.4], [7.03, 9.475, 4.344], [3.322, 6.234, 10.193], [4.238, 10.734, 4.094], [5.621, 4.639, 1.461], [1.819, 9.56, 6.121], [4.366, 7.451, 3.288], [0.368, 1.073, 0.319]]}}, "run_times": ["melt and quench on the learned potential PET-MAD-S 1.6 (with VASP's single points, to correct its pressure), 6 runs (98 to 102 atoms): 7,390 to 12,454 s each on 4 vCPUs (AMD EPYC).", "r²SCAN+rVV10 relaxation in VASP, 6 runs (98 to 102 atoms): 874 to 1,801 s each on 16 vCPUs (AMD EPYC).", "r²SCAN response to a field in VASP, 4 runs (98 to 102 atoms): 1,545 to 3,071 s each on 16 vCPUs (AMD EPYC).", "r²SCAN+rVV10 force constants in VASP, 4 runs (98 to 102 atoms): 515 to 866 s each on 16 vCPUs (AMD EPYC).", "r²SCAN+rVV10 elastic constants in VASP, 6 runs (98 to 102 atoms): 950 to 1,437 s each on 16 vCPUs (AMD EPYC).", "HSE06 levels in VASP, 4 runs (98 to 102 atoms): 228 to 452 s each on 16 vCPUs (AMD EPYC, Intel Xeon).", "r²SCAN optical spectrum in VASP, 4 runs (98 to 102 atoms): 509 to 1,140 s each on 16 vCPUs (AMD EPYC, Intel Xeon).", "r²SCAN response to a field in VASP (again, by damped steps, as the Born charges had missed their sum rule) (98 atoms): 3,509 s on 16 vCPUs (AMD EPYC)."]}